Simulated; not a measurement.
{"formula": "TmPt3", "space_group": "Pm-3m", "property": "an error bar on a formation energy", "method": {"name": "BEEF-vdW's ensemble, starting from the crystal as relaxed in r²SCAN", "program": "VASP 6.6.1", "settings": {"compare": "elements"}, "run_in": "BEEF-vdW", "as_run": ["Energies in BEEF-vdW, by VASP. Each spread is one standard deviation over its ensemble of functionals, with the structures and densities held.", "The crystal was relaxed again in BEEF-vdW, without spin, as its ground state had no moments, and its volume grew by 4.6%."], "by_quantity": ["formation energy: BEEF-vdW, with its ensemble's spread"], "in_general": "The crystal, its elements and competing phases are relaxed in BEEF-vdW, which has an ensemble of variants (Wellendorff et al., 2012). All variants are GGAs with the same dispersion, so their spread misses shared errors. Of our 124 nonmagnetic compounds, 65% had a measured enthalpy within one spread. BEEF-vdW's formation enthalpies averaged 0.18 eV per atom too shallow for insulators, 0.12 for carbides, nitrides and borides, and about right for intermetallics. VASP gives the energies, their parts, forces and stresses, and ASE makes the ensemble's members from the parts. Our own scripts step the structures to their minima, take differences between phases, and work out the members' spread and shares.", "caveats": ["Our PAW files hold the 4f electrons of Tm in the core, as those of a trivalent ion, so its 4f moments and levels are left out unless a method treats that shell by name."]}, "notes": ["Energies in BEEF-vdW, by VASP. Each spread is one standard deviation over its ensemble of functionals, with the structures and densities held.", "It wasn't set against any competing phase."], "values": {"formation_energy_in_BEEF-vdW_in_eV_per_atom": -1.071, "spread_of_the_formation_energy_over_BEEF-vdW's_ensemble_in_eV_per_atom": 0.085}, "structure": {"cell": {"a": 4.056}, "sites": [["Tm", "1a", 0, 0, 0], ["Pt", "3c", 0, 0.5, 0.5]], "relaxed_in": "r²SCAN", "starting_structure": "a measured one from the Crystallography Open Database"}, "notes_on_the_results": {"notes": ["The crystal was relaxed again in BEEF-vdW, without spin, as its ground state had no moments, and its volume grew by 4.6%.", "Formation energy: −1.071 eV per atom, with a spread of 0.085, from hcp Tm (space group P6_3/mmc) and fcc Pt (space group Fm-3m, ferromagnetic in BEEF-vdW, unlike the real metal)."], "on_the_method": {"uncertainty_of_the_calculation": {"formation energy": "0.09 eV per atom"}}}, "run_times": {"this_calculation": ["VASP, BEEF-vdW single point (4 atoms, 5×5×5 k-mesh, light settings): 9 s on 16 vCPUs (Intel Xeon).", "The learned potential PET-OMat, finite-difference Hessian to precondition DFT's relaxation, 2 runs (4 atoms): 10 s each on 4 vCPUs (AMD EPYC).", "VASP, BEEF-vdW relaxation, 2 runs (4 atoms): 61 s (500 k-points, 4 steps) and 70 s (1,458 k-points, 3 steps) on 16 vCPUs (AMD EPYC).", "VASP, BEEF-vdW single point with its error ensemble, 3 runs: from 27 s (2 atoms, 2,250 k-points) to 31 s (4 atoms, 1,458 k-points) on 16 vCPUs, summing to 86 s.", "Together these used 62 vCPU-minutes."]}}